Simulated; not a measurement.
{"formula": "Li3AlGeO5", "space_group": "Pna2_1", "property": "relaxed structure and formation energy", "method": {"name": "r²SCAN", "program": "dft", "known_error": "On oxides and halides in our tests, it missed measured formation enthalpies by 0.07 eV per atom and volumes by 1% on average. Its competing phases and elements may have used any of our builds. Put on one zero, their energies agreed within 0.13 meV per atom in nine of ten, but about one magnetic run in fifty ended in another state."}, "notes": ["A learned potential took the relaxation's first steps, and DFT finished it. No distortion of lower symmetry was looked for, except any that an order of spins or orbitals brings, so the crystal may be unstable against one.", "The hull is built from a list of measured and predicted phases of these elements, in the same method. Most of those were relaxed by a learned potential and then loosely by DFT, which in a few left the potential's cell as it was.", "A label such as Li1 counts that element's sites, in the structure's order.", "The formation energy is relative to bcc Li, fcc Al, diamond Ge and O₂ molecules.", "Our list of phases has no other structure of this formula, so none was compared.", "The gap in r²SCAN is typically 20 to 30% too narrow, by our tests."], "values": {"formation_energy_eV_per_atom": -2.468, "energy_above_hull_meV_per_atom": 0, "cohesive_energy_eV_per_atom": 5.11, "band_gap_eV": 4.9, "gap_is_direct": false, "least_direct_gap_eV": 4.96, "density_g_per_cm3": 3.22, "volume_Å3_per_atom": 10.32, "magnetic_order": "none", "dimensions_of_bonding": 3, "is_polar": true, "nearest_neighbours_Å": {"Ge–O": 1.72, "Al–O": 1.76, "Li–O": 1.88}, "neighbours": {"Li1 and Li2": "4 O at 1.88 to 2.06 Å [LiO₄ tetrahedron, angles 103 to 115°]", "Li3": "4 O at 1.90 to 2.10 Å [LiO₄ tetrahedron, uneven bonds, angles 104 to 121°]", "Al": "4 O (2 at 1.76, 1 at 1.77 and 1 at 1.78 Å) [AlO₄ tetrahedron, angles 107 to 114°]", "Ge": "4 O at 1.72 to 1.81 Å [GeO₄ tetrahedron, angles 103 to 116°]", "O1": "2 Al at 1.76 Å (123° apart) and 2 Li at 1.99 and 2.07 Å", "O2 and O3": "1 Ge at 1.72 to 1.73 Å and 3 Li at 1.88 to 1.95 Å", "O4 and O5": "1 Al at 1.77 to 1.78 Å, 1 Ge at 1.79 to 1.81 Å and 2 Li at 2.00 to 2.10 Å"}, "shortest_distances_of_other_pairs_Å": {"Li–Li": 2.98, "Li–Al": 3.02, "Li–Ge": 3.03, "Al–Ge": 3.06, "Al–Al": 3.09}, "lowest_mixture_of_other_formulas": [{"formula": "Li2GeO3", "space_group": "C2/c", "share_of_atoms": 0.6, "formation_energy_eV_per_atom": -2.133, "structure_is_by_analogy": true}, {"formula": "LiAlO2", "space_group": "R-3m", "share_of_atoms": 0.4, "formation_energy_eV_per_atom": -2.968, "structure_is_from": "the Materials Project"}], "energy_above_that_mixture_meV_per_atom": -1}, "structure": {"cell": {"a": 5.381, "b": 15.744, "c": 4.874}, "sites": [["Li", "4a", 0.1607, 0.0036, 0], ["Li", "4a", 0.1652, 0.1987, 0.0027], ["Li", "4a", 0.1798, 0.5991, 0.0026], ["Al", "4a", 0.1738, 0.7983, 0.0033], ["Ge", "4a", 0.1604, 0.4029, 0.9987], ["O", "4a", 0.1396, 0.2113, 0.4079], ["O", "4a", 0.1471, 0.6032, 0.4003], ["O", "4a", 0.1831, 0.9928, 0.3965], ["O", "4a", 0.1851, 0.8094, 0.3674], ["O", "4a", 0.1877, 0.3909, 0.3634]], "relaxed_in": "r²SCAN", "before_relaxation": {"source": "a calculated one from the Materials Project", "space_group": "Pna2_1", "cell": {"a": 5.455, "b": 16.006, "c": 4.95}, "sites": [["Li", "4a", 0.1619, 0.003, 0], ["Li", "4a", 0.164, 0.1991, 0.0021], ["Li", "4a", 0.1789, 0.5993, 0.0021], ["Al", "4a", 0.1756, 0.7981, 0.0026], ["Ge", "4a", 0.1606, 0.4026, 0.9976], ["O", "4a", 0.137, 0.2119, 0.4088], ["O", "4a", 0.1463, 0.6032, 0.4017], ["O", "4a", 0.1836, 0.992, 0.3978], ["O", "4a", 0.1859, 0.8093, 0.3647], ["O", "4a", 0.1889, 0.3902, 0.3617]]}}, "notes_on_the_results": {"notes": ["Through its 4 O, Li1 shares corners with 7 Li (Li–O–Li 100 to 107°), 1 Al and 4 Ge. Through its 4 O, Li2 shares corners with 5 Li (Li–O–Li 96 to 107°), 4 Al and 3 Ge. Through its 4 O, Li3 shares corners with 6 Li (Li–O–Li 96 to 106°), 3 Al and 3 Ge. Through its 4 O, Al shares corners with 8 Li, 2 Al (Al–O–Al 123°) and 2 Ge. Through its 4 O, Ge shares corners with 10 Li and 2 Al.", "The Li₂GeO₃ in the mixture lies 5 meV per atom below a measured form, which is in space group Cmc2_1 (COD 8103600).", "The relaxed crystal is itself among the listed phases, one from the Materials Project, and the Materials Project or the COD lists a sample in its space group.", "No moments survive from a start with parallel spins.", "The band gap is indirect, from a point near k = (0, 0, 0.43) to Γ. The least direct gap lies at Γ. Here k is in the reciprocal axes of the conventional cell."]}, "run_times": {"relaxation_and_ground_state": ["The learned potential PET-MAD, first guess at the structure, which DFT may not use (40 atoms): 12 s on 4 vCPUs (Intel Xeon).", "r²SCAN single point, 2 runs (40 atoms): 16 s (100 k-points) and 21 s (24 k-points, spin-polarised) on 16 vCPUs (AMD EPYC).", "r²SCAN relaxation (40 atoms, 24 k-points, 5 steps): 18 s on 16 vCPUs (AMD EPYC).", "r²SCAN single point with band energies, 2 runs (40 atoms, 24 k-points): 13 s (bands at 11 k-points) and 26 s (bands at 58 k-points) on 16 vCPUs (AMD EPYC).", "Together these used 26 vCPU-minutes."]}}